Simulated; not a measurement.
{"formula": "Mg14CdZnO16", "space_group": "Pmmm", "property": "infrared spectrum", "method": {"name": "r²SCAN, from the harmonic vibrations at Γ and the Born charges", "program": "dft", "known_error": "In our tests of r²SCAN on 200 measured infrared and Raman lines of 41 crystals, half of the frequencies were within 1.6% and nine in ten within 7%, soft ones worst, but no intensity was compared with a measurement."}, "notes": ["By symmetry, the optical modes are 12Ag + 6B1g + 6B2g + 12B3g, seen in Raman spectra alone; 19B1u + 19B2u + 17B3u, seen in infrared spectra alone; and 2Au, seen in neither.", "Only a few kinds of bond are examined in naming a mode's motion, so it may also stretch others.", "The lines are at their harmonic, transverse frequencies. Stability away from Γ wasn't calculated. Intensities are areas, averaged over directions and for a mole of the formula as it's written. A relative one has the largest as 100, and is null where symmetry forbids the line. Brackets give the direction of the field that is absorbed. Only the main shares of the kinetic energy are given.", "The remaining notes are on the crystal's structure and ground state.", "The gap in r²SCAN is typically 20 to 30% too narrow, by our tests."], "structure": {"cell": {"a": 4.261, "b": 8.492, "c": 8.517}, "sites": [["Mg", "1a", 0, 0, 0], ["Mg", "1e", 0, 0.5, 0], ["Mg", "2o", 0.5, 0.2507, 0], ["Mg", "2p", 0.5, 0.2558, 0.5], ["Mg", "2s", 0.5, 0, 0.2448], ["Mg", "2t", 0.5, 0.5, 0.2494], ["Mg", "4u", 0, 0.2529, 0.2471], ["Cd", "1c", 0, 0, 0.5], ["Zn", "1g", 0, 0.5, 0.5], ["O", "1b", 0.5, 0, 0], ["O", "1d", 0.5, 0, 0.5], ["O", "1f", 0.5, 0.5, 0], ["O", "1h", 0.5, 0.5, 0.5], ["O", "2m", 0, 0.2517, 0], ["O", "2n", 0, 0.264, 0.5], ["O", "2q", 0, 0, 0.2352], ["O", "2r", 0, 0.5, 0.2429], ["O", "4v", 0.5, 0.2497, 0.251]], "relaxed_in": "r²SCAN", "starting_structure": "a calculated one from the Alexandria database"}, "values": {"infrared_active_lines": 55, "strongest_line_cm-1": 352, "its_intensity_km_per_mol": 4938, "total_intensity_km_per_mol": 19365, "highest_polar_longitudinal_frequency_cm-1": 709, "lines": [{"frequency_cm-1": 125, "symmetry": "B3u (∥ a)", "relative_intensity": 0, "raman_active": false, "kinetic_energy": "Cd 70%"}, {"frequency_cm-1": 129, "symmetry": "B1u (∥ c)", "relative_intensity": 0, "raman_active": false, "kinetic_energy": "Cd 45%, Zn 42%"}, {"frequency_cm-1": 139, "symmetry": "B2u (∥ b)", "relative_intensity": 0, "raman_active": false, "kinetic_energy": "Cd 58%, Mg 20%"}, {"frequency_cm-1": 153, "symmetry": "B3u (∥ a)", "relative_intensity": 0, "raman_active": false, "kinetic_energy": "Zn 75%, Mg 16%"}, {"frequency_cm-1": 167, "symmetry": "B1u (∥ c)", "relative_intensity": 3, "raman_active": false, "kinetic_energy": "Zn 43%, Cd 27%, Mg 16%"}, {"frequency_cm-1": 208, "symmetry": "B3g", "relative_intensity": null, "raman_active": true, "kinetic_energy": "Mg 70%, O 30%"}, {"frequency_cm-1": 210, "symmetry": "B2g", "relative_intensity": null, "raman_active": true, "kinetic_energy": "Mg 73%, O 27%"}, {"frequency_cm-1": 210, "symmetry": "B1g", "relative_intensity": null, "raman_active": true, "kinetic_energy": "Mg 73%, O 27%"}, {"frequency_cm-1": 213, "symmetry": "B2u (∥ b)", "relative_intensity": 0, "raman_active": false, "kinetic_energy": "Zn 51%, Mg 26%, Cd 17%"}, {"frequency_cm-1": 213, "symmetry": "B3g", "relative_intensity": null, "raman_active": true, "kinetic_energy": "Mg 75%, O 25%"}, {"frequency_cm-1": 241, "symmetry": "B1u (∥ c)", "relative_intensity": 0, "raman_active": false, "kinetic_energy": "Mg 72%, O 24%"}, {"frequency_cm-1": 242, "symmetry": "B3g", "relative_intensity": null, "raman_active": true, "kinetic_energy": "Mg 84%, O 16%"}, {"frequency_cm-1": 246, "symmetry": "B3u (∥ a)", "relative_intensity": 2, "raman_active": false, "kinetic_energy": "Mg 68%, O 24%"}, {"frequency_cm-1": 249, "symmetry": "B3u (∥ a)", "relative_intensity": 0, "raman_active": false, "kinetic_energy": "Mg 74%, O 21%"}, {"frequency_cm-1": 250, "symmetry": "B2u (∥ b)", "relative_intensity": 1, "raman_active": false, "kinetic_energy": "Mg 69%, O 26%"}, {"frequency_cm-1": 250, "symmetry": "Ag", "relative_intensity": null, "raman_active": true, "kinetic_energy": "Mg 96%"}, {"frequency_cm-1": 277, "symmetry": "B2u (∥ b)", "relative_intensity": 0, "raman_active": false, "kinetic_energy": "Mg 62%, O 19%, Zn 15%"}, {"frequency_cm-1": 278, "symmetry": "B3u (∥ a)", "relative_intensity": 0, "raman_active": false, "kinetic_energy": "Mg 87%"}, {"frequency_cm-1": 280, "symmetry": "B1u (∥ c)", "relative_intensity": 0, "raman_active": false, "kinetic_energy": "Mg 84%, O 16%"}, {"frequency_cm-1": 281, "symmetry": "B2u (∥ b)", "relative_intensity": 0, "raman_active": false, "kinetic_energy": "Mg 85%"}, {"frequency_cm-1": 289, "symmetry": "B1u (∥ c)", "relative_intensity": 7, "raman_active": false, "kinetic_energy": "O 59%, Mg 39%", "motion": "stretches Mg–O"}, {"frequency_cm-1": 294, "symmetry": "B2u (∥ b)", "relative_intensity": 8, "raman_active": false, "kinetic_energy": "O 53%, Mg 46%", "motion": "stretches Mg–O"}, {"frequency_cm-1": 306, "symmetry": "B1g", "relative_intensity": null, "raman_active": true, "kinetic_energy": "Mg 93%"}, {"frequency_cm-1": 307, "symmetry": "B2g", "relative_intensity": null, "raman_active": true, "kinetic_energy": "Mg 94%"}, {"frequency_cm-1": 307, "symmetry": "B1u (∥ c)", "relative_intensity": 0, "raman_active": false, "kinetic_energy": "O 51%, Mg 46%"}, {"frequency_cm-1": 309, "symmetry": "Ag", "relative_intensity": null, "raman_active": true, "kinetic_energy": "Mg 71%, O 29%"}, {"frequency_cm-1": 312, "symmetry": "Ag", "relative_intensity": null, "raman_active": true, "kinetic_energy": "Mg 73%, O 27%"}, {"frequency_cm-1": 313, "symmetry": "Au", "relative_intensity": null, "raman_active": false, "kinetic_energy": "Mg 96%"}, {"frequency_cm-1": 319, "symmetry": "B1u (∥ c)", "relative_intensity": 16, "raman_active": false, "kinetic_energy": "Mg 76%, O 22%"}, {"frequency_cm-1": 324, "symmetry": "B2u (∥ b)", "relative_intensity": 0, "raman_active": false, "kinetic_energy": "Mg 52%, O 47%"}, {"frequency_cm-1": 326, "symmetry": "B3u (∥ a)", "relative_intensity": 13, "raman_active": false, "kinetic_energy": "Mg 78%, O 19%"}, {"frequency_cm-1": 326, "symmetry": "B3g", "relative_intensity": null, "raman_active": true, "kinetic_energy": "O 73%, Mg 27%", "motion": "stretches Mg–O"}, {"frequency_cm-1": 327, "symmetry": "Ag", "relative_intensity": null, "raman_active": true, "kinetic_energy": "Mg 99%"}, {"frequency_cm-1": 330, "symmetry": "B1u (∥ c)", "relative_intensity": 0, "raman_active": false, "kinetic_energy": "Mg 75%, O 22%"}, {"frequency_cm-1": 331, "symmetry": "Ag", "relative_intensity": null, "raman_active": true, "kinetic_energy": "Mg 98%"}, {"frequency_cm-1": 335, "symmetry": "B2u (∥ b)", "relative_intensity": 4, "raman_active": false, "kinetic_energy": "Mg 89%"}, {"frequency_cm-1": 344, "symmetry": "B3u (∥ a)", "relative_intensity": 0, "raman_active": false, "kinetic_energy": "Mg 95%"}, {"frequency_cm-1": 352, "symmetry": "B3u (∥ a)", "relative_intensity": 100, "raman_active": false, "kinetic_energy": "Mg 53%, O 47%", "motion": "stretches Mg–O"}, {"frequency_cm-1": 357, "symmetry": "B3g", "relative_intensity": null, "raman_active": true, "kinetic_energy": "Mg 76%, O 24%", "motion": "stretches Mg–O"}, {"frequency_cm-1": 358, "symmetry": "B2g", "relative_intensity": null, "raman_active": true, "kinetic_energy": "Mg 100%"}, {"frequency_cm-1": 358, "symmetry": "B1g", "relative_intensity": null, "raman_active": true, "kinetic_energy": "Mg 100%"}, {"frequency_cm-1": 360, "symmetry": "B3g", "relative_intensity": null, "raman_active": true, "kinetic_energy": "Mg 75%, O 25%"}, {"frequency_cm-1": 364, "symmetry": "B1u (∥ c)", "relative_intensity": 44, "raman_active": false, "kinetic_energy": "O 64%, Mg 35%", "motion": "stretches Mg–O"}, {"frequency_cm-1": 367, "symmetry": "B3u (∥ a)", "relative_intensity": 7, "raman_active": false, "kinetic_energy": "O 66%, Mg 34%", "motion": "stretches Mg–O"}, {"frequency_cm-1": 367, "symmetry": "B3g", "relative_intensity": null, "raman_active": true, "kinetic_energy": "Mg 77%, O 23%"}, {"frequency_cm-1": 368, "symmetry": "B2u (∥ b)", "relative_intensity": 72, "raman_active": false, "kinetic_energy": "O 64%, Mg 36%", "motion": "stretches Mg–O"}, {"frequency_cm-1": 373, "symmetry": "B2u (∥ b)", "relative_intensity": 16, "raman_active": false, "kinetic_energy": "Mg 54%, O 44%", "motion": "stretches Mg–O"}, {"frequency_cm-1": 375, "symmetry": "B1u (∥ c)", "relative_intensity": 38, "raman_active": false, "kinetic_energy": "O 72%, Mg 28%", "motion": "stretches Mg–O"}, {"frequency_cm-1": 377, "symmetry": "B2g", "relative_intensity": null, "raman_active": true, "kinetic_energy": "O 73%, Mg 27%", "motion": "stretches Mg–O"}, {"frequency_cm-1": 378, "symmetry": "B1g", "relative_intensity": null, "raman_active": true, "kinetic_energy": "O 72%, Mg 28%", "motion": "stretches Mg–O"}, {"frequency_cm-1": 380, "symmetry": "Ag", "relative_intensity": null, "raman_active": true, "kinetic_energy": "O 94%"}, {"frequency_cm-1": 383, "symmetry": "B3u (∥ a)", "relative_intensity": 1, "raman_active": false, "kinetic_energy": "O 76%, Mg 23%", "motion": "stretches Mg–O"}, {"frequency_cm-1": 390, "symmetry": "B2u (∥ b)", "relative_intensity": 15, "raman_active": false, "kinetic_energy": "O 61%, Mg 38%", "motion": "stretches Mg–O"}, {"frequency_cm-1": 392, "symmetry": "B3u (∥ a)", "relative_intensity": 0, "raman_active": false, "kinetic_energy": "Mg 92%", "motion": "stretches Mg–O"}, {"frequency_cm-1": 393, "symmetry": "B1u (∥ c)", "relative_intensity": 4, "raman_active": false, "kinetic_energy": "Mg 64%, O 36%", "motion": "stretches Mg–O"}, {"frequency_cm-1": 399, "symmetry": "B2u (∥ b)", "relative_intensity": 0, "raman_active": false, "kinetic_energy": "Mg 87%", "motion": "stretches Mg–O"}, {"frequency_cm-1": 400, "symmetry": "B3g", "relative_intensity": null, "raman_active": true, "kinetic_energy": "O 77%, Mg 23%", "motion": "stretches Mg–O"}, {"frequency_cm-1": 404, "symmetry": "B1u (∥ c)", "relative_intensity": 1, "raman_active": false, "kinetic_energy": "Mg 73%, O 27%", "motion": "stretches Mg–O"}, {"frequency_cm-1": 404, "symmetry": "B3u (∥ a)", "relative_intensity": 0, "raman_active": false, "kinetic_energy": "O 86%", "motion": "stretches Mg–O"}, {"frequency_cm-1": 407, "symmetry": "B3g", "relative_intensity": null, "raman_active": true, "kinetic_energy": "Mg 58%, O 42%", "motion": "stretches Mg–O"}, {"frequency_cm-1": 409, "symmetry": "Ag", "relative_intensity": null, "raman_active": true, "kinetic_energy": "Mg 72%, O 28%"}, {"frequency_cm-1": 411, "symmetry": "B2u (∥ b)", "relative_intensity": 1, "raman_active": false, "kinetic_energy": "O 72%, Mg 28%", "motion": "stretches Mg–O"}, {"frequency_cm-1": 414, "symmetry": "B2g", "relative_intensity": null, "raman_active": true, "kinetic_energy": "O 94%", "motion": "stretches Mg–O"}, {"frequency_cm-1": 416, "symmetry": "B1g", "relative_intensity": null, "raman_active": true, "kinetic_energy": "O 93%", "motion": "stretches Mg–O"}, {"frequency_cm-1": 418, "symmetry": "B3u (∥ a)", "relative_intensity": 0, "raman_active": false, "kinetic_energy": "O 93%", "motion": "stretches Mg–O"}, {"frequency_cm-1": 419, "symmetry": "B1u (∥ c)", "relative_intensity": 0, "raman_active": false, "kinetic_energy": "O 64%, Mg 35%", "motion": "stretches Mg–O"}, {"frequency_cm-1": 429, "symmetry": "Au", "relative_intensity": null, "raman_active": false, "kinetic_energy": "O 96%", "motion": "stretches Mg–O"}, {"frequency_cm-1": 439, "symmetry": "B2u (∥ b)", "relative_intensity": 0, "raman_active": false, "kinetic_energy": "O 93%", "motion": "stretches Mg–O"}, {"frequency_cm-1": 444, "symmetry": "B1u (∥ c)", "relative_intensity": 0, "raman_active": false, "kinetic_energy": "O 83%, Mg 17%", "motion": "stretches Mg–O"}, {"frequency_cm-1": 447, "symmetry": "Ag", "relative_intensity": null, "raman_active": true, "kinetic_energy": "O 86%"}, {"frequency_cm-1": 453, "symmetry": "B2u (∥ b)", "relative_intensity": 0, "raman_active": false, "kinetic_energy": "O 88%", "motion": "stretches Mg–O"}, {"frequency_cm-1": 453, "symmetry": "B1u (∥ c)", "relative_intensity": 0, "raman_active": false, "kinetic_energy": "O 87%", "motion": "stretches Mg–O"}, {"frequency_cm-1": 460, "symmetry": "B3u (∥ a)", "relative_intensity": 0, "raman_active": false, "kinetic_energy": "O 99%", "motion": "stretches Mg–O"}, {"frequency_cm-1": 467, "symmetry": "B3g", "relative_intensity": null, "raman_active": true, "kinetic_energy": "O 94%", "motion": "stretches Mg–O"}, {"frequency_cm-1": 472, "symmetry": "B2g", "relative_intensity": null, "raman_active": true, "kinetic_energy": "O 100%", "motion": "stretches Mg–O"}, {"frequency_cm-1": 472, "symmetry": "B1g", "relative_intensity": null, "raman_active": true, "kinetic_energy": "O 100%", "motion": "stretches Mg–O"}, {"frequency_cm-1": 473, "symmetry": "Ag", "relative_intensity": null, "raman_active": true, "kinetic_energy": "O 94%"}, {"frequency_cm-1": 477, "symmetry": "B3u (∥ a)", "relative_intensity": 0, "raman_active": false, "kinetic_energy": "O 100%"}, {"frequency_cm-1": 482, "symmetry": "B3g", "relative_intensity": null, "raman_active": true, "kinetic_energy": "O 100%", "motion": "stretches Mg–O"}, {"frequency_cm-1": 512, "symmetry": "B1u (∥ c)", "relative_intensity": 0, "raman_active": false, "kinetic_energy": "O 94%"}, {"frequency_cm-1": 518, "symmetry": "B2u (∥ b)", "relative_intensity": 0, "raman_active": false, "kinetic_energy": "O 97%"}, {"frequency_cm-1": 526, "symmetry": "B3u (∥ a)", "relative_intensity": 0, "raman_active": false, "kinetic_energy": "O 97%"}, {"frequency_cm-1": 543, "symmetry": "B2u (∥ b)", "relative_intensity": 7, "raman_active": false, "kinetic_energy": "O 84%"}, {"frequency_cm-1": 565, "symmetry": "B2u (∥ b)", "relative_intensity": 2, "raman_active": false, "kinetic_energy": "O 93%"}, {"frequency_cm-1": 565, "symmetry": "B1u (∥ c)", "relative_intensity": 0, "raman_active": false, "kinetic_energy": "O 80%, Mg 19%"}, {"frequency_cm-1": 574, "symmetry": "B3g", "relative_intensity": null, "raman_active": true, "kinetic_energy": "O 71%, Mg 29%", "motion": "stretches Mg–O"}, {"frequency_cm-1": 575, "symmetry": "B1u (∥ c)", "relative_intensity": 11, "raman_active": false, "kinetic_energy": "O 73%, Mg 26%", "motion": "stretches Mg–O"}, {"frequency_cm-1": 595, "symmetry": "B1u (∥ c)", "relative_intensity": 3, "raman_active": false, "kinetic_energy": "O 74%, Mg 25%"}, {"frequency_cm-1": 600, "symmetry": "B2u (∥ b)", "relative_intensity": 0, "raman_active": false, "kinetic_energy": "O 71%, Mg 29%"}, {"frequency_cm-1": 604, "symmetry": "Ag", "relative_intensity": null, "raman_active": true, "kinetic_energy": "O 74%, Mg 26%"}, {"frequency_cm-1": 634, "symmetry": "Ag", "relative_intensity": null, "raman_active": true, "kinetic_energy": "O 77%, Mg 23%"}, {"frequency_cm-1": 641, "symmetry": "Ag", "relative_intensity": null, "raman_active": true, "kinetic_energy": "O 83%, Mg 17%"}, {"frequency_cm-1": 647, "symmetry": "B3u (∥ a)", "relative_intensity": 6, "raman_active": false, "kinetic_energy": "O 92%"}]}, "ground_state": {"method": "r²SCAN", "program": "dft", "energy_above_hull_meV_per_atom": 37, "magnetic_order": "none"}, "notes_on_the_results": {"notes": ["The Born charges, as means over directions and each element's atoms, are 2.01 for Mg, 2.21 for Cd, 2.27 for Zn and −2.04 for O."]}, "run_times": {"this_property": ["r²SCAN DFPT Γ-point phonons, permittivity and Born charges with their ground state (32 atoms, 32 k-points, further k-points of its own for the field's response): 2.5 min on 16 vCPUs (AMD EPYC)."]}}